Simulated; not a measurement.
{"formula": "VSbO4", "space_group": "I4_1md", "property": "effective masses", "method": {"name": "r²SCAN without spin–orbit coupling or phonons, as the bare bands' conductivity masses, averaged over each edge's carriers at 300 K", "program": "The DFT code and BoltzTraP2 26.3.1", "known_error": "We have no test on magnets or on bands as narrow as its holes', whose masses depend strongly on the functional, and whose real carriers often hop as small polarons."}, "notes": ["A carrier's mass is the harmonic mean over directions.", "The distance to the next band is the least at one k-point, among the states within 0.1 eV of the edge.", "A density-of-states mass is that of one band with both spins which would hold as many carriers.", "The moments are held in their order, which a real crystal may have lost at 300 K. Another order, even of nearly the same energy, can halve or double a heavy mass.", "Coordinates of k are in the reciprocal axes of the conventional cell.", "The remaining notes are on the crystal's structure and ground state.", "r²SCAN can choose the wrong magnetic order, or give one to a crystal that really has none."], "caution": "Some of these results are doubtful; see the notes after them.", "values": {"electron_mass_mₑ": 0.38, "electron_masses_by_direction_mₑ": {"in the ab plane": 0.42, "along c": 0.33}, "electron_density_of_states_mass_mₑ": 0.24, "effective_density_of_conduction_states_at_300_K_per_cm3": 2.9e+18, "conduction_bottom_at": "Γ", "distance_to_the_next_conduction_band_of_its_spin_eV": 1.22, "distance_to_the_conduction_bottom_of_the_other_spin_eV": 0.26, "hole_mass_mₑ": 3.1, "hole_masses_by_direction_mₑ": {"in the ab plane": 2.5, "along c": 5.9}, "hole_density_of_states_mass_mₑ": 3.4, "effective_density_of_valence_states_at_300_K_per_cm3": 1.6e+20, "valence_top_at": "zone-boundary point k = (1, 0, 0)", "distance_to_the_next_valence_band_of_its_spin_eV": 0.0, "distance_to_the_valence_top_of_the_other_spin_eV": 2.3}, "structure": {"cell": {"a": 6.517, "c": 6.215}, "sites": [["V", "4a", 0, 0, 0], ["Sb", "4a", 0, 0, 0.4862], ["O", "8b", 0, 0.1923, 0.7371], ["O", "8b", 0, 0.1983, 0.2463]], "relaxed_in": "r²SCAN", "starting_structure": "a calculated one from the Materials Project"}, "ground_state": {"method": "r²SCAN", "program": "dft", "energy_above_hull_meV_per_atom": 0, "magnetic_order": "ferromagnetic"}, "notes_on_the_results": {"notes": ["Two bands of one spin meet at the valence top.", "The gap of these bands, 0.12 eV, is well under HSE06's, 1.69, but HSE06 can overstate the gaps of such compounds, so either may be the nearer.", "The real crystal may be a metal, without these band edges.", "The remaining notes are on the crystal's structure and ground state.", "The gap depends on the magnetic order: on the k-points of the final runs in r²SCAN, an order with opposed spins at +2.3 meV per V has a gap about 0.3 eV wider than the given order's.", "Without a U, the gap in r²SCAN of a compound with moments on an open d shell can be several times too narrow."]}, "run_times": {"this_property": ["r²SCAN single point with band energies, 5 runs (12 atoms, 256 k-points, spin-polarised): from 14 s (bands at 59 k-points) to 29 s (bands at 320 k-points) on 16 vCPUs, summing to 1.8 min.", "r²SCAN single point with band energies (12 atoms, 256 k-points, bands at 21 k-points, spin-polarised): 22 s on 4 vCPUs (AMD EPYC).", "BoltzTraP2, band interpolation and Boltzmann transport (12 atoms, 5 bands, 416 irreducible k-points): 20 s on 4 vCPUs (Intel Xeon).", "Together these used 31 vCPU-minutes."]}}